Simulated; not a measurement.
{"defect": "interstitial In", "place": "3.8 Å into the amorphous InGa₃Zn₂O₈ from interface 1, amorphous InGa₃Zn₂O₈ under amorphous Al₂O₃", "stack": "amorphous Al₂O₃ on amorphous InGa₃Zn₂O₈", "series": ["interstitial In in a stack of amorphous Al₂O₃ on amorphous InGa₃Zn₂O₈, by its depth at interface 1, amorphous InGa₃Zn₂O₈ under amorphous Al₂O₃"], "model": "The clean cell has 270 atoms and is 11.0 × 11.0 Å in the plane. It repeats 14 Å of amorphous InGa₃Zn₂O₈ and 11 Å of amorphous Al₂O₃, with no vacuum. The periodic stack has 14 Å of amorphous InGa₃Zn₂O₈ and 11 Å of amorphous Al₂O₃, with two abrupt interfaces and no hydrogen. Both glasses were melted and quenched together, with walls to keep their cations from mixing, on the learned potential NEP89, and then annealed on the learned potential PET-MAD, while a restraint kept the layers from polarising along the normal. This one was chosen from 8 that r²SCAN relaxed, by their energies, gaps, built-in fields and odd coordinations. It was quenched as InGaZnO₄, and Ga then replaced half of the In, evenly in depth and on the sites with fewer neighbours. r²SCAN aged it by keeping whichever of 1022 local disturbances lowered it, and relaxed its atoms and its period at a fixed area. The glass rearranged on that replacement, with atoms moving by up to 2.2 Å, so a site may have other neighbours than in the InGaZnO₄ stack. It is one model of many possible local structures.", "method": "Plane-wave PAW DFT in our DFT code, with waves that fade out about a cutoff of 510 eV and end at 561, the one k-point (¼, ¼, ¼) and 0.01 eV of Gaussian smearing. The meta-GGA r²SCAN and the screened hybrid HSE06 each relaxed all the atoms, at a fixed lattice. The learned potential PET-MAD, which knows no charge, relaxed 76 starts near this site and proposed 29 forms. Rough neutral single points, and then the relaxed states' orbitals, suggested which charges could be stable with the Fermi level between about 0.0 and 3.1 eV on HSE06's scale below. No charge past ±4 was tried, nor past ±2 in a cell that differs from the clean one only by an O atom or an added H. r²SCAN relaxed the likeliest forms, and some that were built by rule, with the charge +3, +2, +1 or 0. In each charge that it held, it also relaxed any new form among the lowest two that another learned potential found from those forms and 32 or more distortions. That search had two rounds, whose starts and forms are counted together, repeats included. The second had more and other distortions, and handed up to twice as many forms to r²SCAN. HSE06 relaxed the lowest of them and further starts, with the charge +3 or +2. Each charge's lowest state was then solved again, in every functional, with a free spin and a search for lower electronic states. A charge counts only if it stays at the defect. Its periodic images are removed by this study's own solution of Komsa and Pasquarello's model, with a Gaussian charge and a fitted dipole between layers of calculated permittivity, lined up at the far atoms. As a check, HSE06 relaxed each state again in a cell of twice the area, without that search. A layer's band edges are calculated apart, in the same functional on a k-mesh, and lined up by the potential at its inner atoms. They are the bulk material's, and lack a thin layer's confinement, though a monolayer's are those of the lone sheet. A crystal's have r²SCAN's shift from spin–orbit coupling, which nothing else has, and a glass's lie in the tails of its bands. No energy has vibrations or temperature.", "known_errors": "Against 10 measured levels of dangling bonds at Si and SiC under SiO₂, HSE06 was 0.58 eV off on average (28% of the gap). That failed our check, as it did no better between like cases than predicting no change. On Si its +1/0 levels were on average 0.31 eV too low (28%), and its 0/−1 levels 0.13 eV too high (12%). On SiC those of a C adatom over a second-layer C, which may not be the measured centre, were 2.01 eV too high (62%). Against 46 measured levels of main-group defects in bulk crystals, placed in the middle of such stacks' channels, HSE06 gave a value for 43, and was 0.13 eV off on average (7% of the gap). That missed our marks, but beat predicting no change between like cases. Against 24 measured levels of transition metals placed likewise, HSE06 was 0.18 eV off on average (13% of the gap). That passed our check. Against 9 measured levels in insulators, which are less surely assigned, HSE06 gave a value for 7, and was 0.54 eV off on average (8% of the insulator's calculated gap), mostly too low. That missed our marks, but beat predicting no change between like cases. Against 36 measured valence offsets at insulators, HSE06 was 0.73 eV off on average (36% of their size), mostly too low. That missed our marks, but beat predicting no change between like cases. HSE06's isotropic hyperfine couplings were a median of 22% from 9 measured ones. That missed our marks, but beat predicting no change between like cases. A 4×4 k-mesh moved r²SCAN's formation energies of seven defects by up to 0.03 eV (about 1%) in a stack on Si that is 12 Å wide, and a Si vacancy's by 0.18 eV (about 5%) in one of 11 Å. The search for forms had one round unless the method says two, and it can miss a lower one, above all in a glass. After one round, a harder search put some charge over 0.1 eV lower in r²SCAN in 18 of 70 random defects, by 0.55 eV on average (19% of those formation energies) and up to 1.3. After two, a third round did so in 8 of 50 others, by 0.47 eV on average (23% of those formation energies) and up to 1.0. A state with fewer than two unpaired electrons had our DFT code's light search for lower electronic states, and its standard one lowered none of 180 such states. In 139 defects, VASP's r²SCAN levels on the same structures differed by 0.02 eV on average (0.8% of the first layer's HSE06 gap).", "notes": ["In HSE06 these atoms have left their sites in the clean stack, by up to 2.5 Å: in charge +3, Ga30. The energies and levels of such a charge include that rearrangement.", "In HSE06's charge +3 the added atom has pushed one of the stack's own over 2 Å away. The place given is the added atom's, and the trap may lie several Å from it.", "A cell of twice the area moves HSE06's energy of charge +3 by +0.46 eV, so the values aren't converged to better than that.", "None of the other charges that were tried gave HSE06 a deep level in that range. This cell can't show a shallow level.", "In HSE06 the valence band of amorphous Al₂O₃ reaches into the gap of amorphous InGa₃Zn₂O₈, to 0.24 eV, so a level or a Fermi level under that lies in that band."], "conventions": "Edges, levels and orbitals count from each functional's own valence edge of amorphous InGa₃Zn₂O₈, where that layer comes nearest to the defect. A formation energy has the Fermi level there, and exchanges atoms with tetragonal In. A solid element has its r²SCAN structure, a dense k-mesh, and no spin unless it's Cr, Mn, Fe, Co or Ni. A hybrid's energy for a metal is a doubtful zero, as the program often warned there of an unstable state, and its search lowered Co and Ni by 0.1 to 0.3 eV an atom. Atoms keep their numbers in the clean stack. The near atoms' places count from the defect's centre, with z across the layers. Each is at its periodic image nearest that, so a bond may cross the cell's edge. An IAO charge is an atom's charge in our DFT code's intrinsic atomic orbitals.", "band_edges_eV": {"HSE06": {"amorphous InGa₃Zn₂O₈": {"valence": 0.0, "conduction": 2.86}, "amorphous Al₂O₃": {"valence": 0.24, "conduction": 5.68}}, "HISS": {"amorphous InGa₃Zn₂O₈": {"valence": 0.0, "conduction": 3.81}, "amorphous Al₂O₃": {"valence": 0.18, "conduction": 6.69}}, "TASK": {"amorphous InGa₃Zn₂O₈": {"valence": 0.0, "conduction": 2.71}, "amorphous Al₂O₃": {"valence": 0.13, "conduction": 6.25}}, "r²SCAN": {"amorphous InGa₃Zn₂O₈": {"valence": 0.0, "conduction": 1.71}, "amorphous Al₂O₃": {"valence": 0.17, "conduction": 4.54}}}, "lowest held charges as the Fermi level rises through the gap of amorphous InGa₃Zn₂O₈": {"HSE06": ["+3"], "HISS": ["+3"], "TASK": ["+3"], "r²SCAN": ["+3"]}, "charge_states": [{"charge": "+3", "formation_energy_eV": {"HSE06": -7.14, "HISS": -9.01, "r²SCAN": -4.71}, "in_HSE06": {"net_spin_moment_mu_B": 0, "atoms": [{"atom": "In271", "bonds_angstrom": {"O206": 2.054, "O78": 2.064, "O218": 2.094, "O130": 2.134, "O253": 2.24}, "iao_charge": 1.19}, {"atom": "Ga30", "bonds_angstrom": {"O242": 1.884, "O206": 1.887, "O127": 1.932, "O237": 1.938, "O140": 2.068}, "iao_charge": 1.0, "iao_charge_in_the_clean_stack": 1.06}, {"atom": "O78", "bonds_angstrom": {"Ga18": 1.872, "In271": 2.064, "In40": 2.12}, "bond_angles_degrees": [96.5, 97.5, 106.3], "iao_charge": -0.83, "iao_charge_in_the_clean_stack": -0.8}, {"atom": "O218", "bonds_angstrom": {"Ga39": 1.876, "Zn60": 2.049, "In271": 2.094, "Zn53": 2.12}, "bond_angles_degrees": [83.4, 95.9, 99.1, 114.5, 120.4, 134.5], "iao_charge": -0.99, "iao_charge_in_the_clean_stack": -0.97}, {"atom": "In31", "bonds_angstrom": {"O70": 2.038, "O130": 2.1, "O106": 2.109, "O112": 2.128, "O117": 2.2}, "iao_charge": 1.25, "iao_charge_in_the_clean_stack": 1.26}, {"atom": "O206", "bonds_angstrom": {"Ga30": 1.887, "In271": 2.054, "Zn56": 2.213, "In36": 2.25}, "bond_angles_degrees": [92.2, 93.7, 98.4, 113.9, 123.4, 128.1], "iao_charge": -0.87, "iao_charge_in_the_clean_stack": -0.89}, {"atom": "Zn43", "bonds_angstrom": {"O193": 1.872, "O104": 1.903, "O245": 2.029}, "bond_angles_degrees": [87.5, 125.0, 137.0], "iao_charge": 1.51, "iao_charge_in_the_clean_stack": 1.52}, {"atom": "O70", "bonds_angstrom": {"Ga39": 1.891, "In31": 2.038, "In36": 2.186}, "bond_angles_degrees": [96.4, 115.2, 124.8], "iao_charge": -0.84, "iao_charge_in_the_clean_stack": -0.92}], "new_bonds_angstrom": {"Ga3–O103": 2.12, "Ga30–O127": 1.93, "Ga30–O237": 1.94, "Ga30–O242": 1.88, "Zn44–O264": 2.17, "Zn46–O136": 2.23, "Zn56–O241": 2.19, "Zn57–O232": 1.9, "O78–In271": 2.06, "O130–In271": 2.13, "Al150–O236": 2.26, "O206–In271": 2.05, "O218–In271": 2.09, "O253–In271": 2.24}, "broken_bonds_angstrom": {"Ga30–O78": 3.66, "Ga30–O218": 4.17, "In31–O206": 3.23, "Zn43–O70": 2.92, "Zn44–O253": 3.59, "Zn46–O77": 2.59, "Zn57–O127": 2.76, "Zn57–O242": 3.04}, "largest_move_of_a_host_atom_angstrom": {"within 5 Å": 2.49, "beyond": 0.99}, "included_correction_for_periodic_images_eV": 0.27, "near_atoms_angstrom": {"In271": [0.0, 0.0, 0.0], "O206": [-1.56, 0.71, -1.14], "O78": [1.34, 1.55, -0.21], "O218": [-0.12, -2.06, -0.38], "O130": [-0.62, 0.96, 1.8], "O253": [1.69, -0.77, 1.25], "Ga18": [2.74, 0.76, 0.75], "O140": [0.5, -0.23, -2.92], "In31": [-2.43, -0.1, 1.86], "Zn60": [0.91, -2.0, -2.16], "In40": [0.4, 2.91, 1.11], "Zn53": [1.76, -2.65, 0.4], "Ga8": [0.72, -1.33, 2.83], "O70": [-2.96, -1.4, 0.38], "Ga30": [-1.08, 1.11, -2.92], "Ga39": [-1.85, -2.76, -0.31], "O117": [-1.12, -1.59, 2.82], "In36": [-3.43, -0.47, -1.55], "Zn56": [-2.7, 2.59, -0.87], "O112": [-3.38, 1.79, 2.08], "O237": [-2.03, 2.79, -2.77], "O242": [-2.59, 0.22, -3.62], "O127": [0.12, 2.0, -4.14], "O106": [-3.52, -0.66, 3.58], "O193": [4.71, -1.65, 2.06], "O245": [-5.36, -1.58, -1.27], "Zn43": [5.34, -2.5, 0.52], "O104": [4.95, -4.08, -0.46]}}, "change of HSE06's formation energy in a cell of twice the area, eV": 0.46, "higher_forms_without_the_electronic_search": {"r²SCAN": [{"eV_higher": 0.08, "net_spin_moment_mu_B": 0, "new_bonds_angstrom": {"Ga3–O103": 2.17, "Ga18–O193": 1.94, "In23–O78": 2.2, "Ga30–O127": 1.99, "Ga30–O237": 1.91, "Ga30–O242": 1.9, "Zn44–O259": 1.96, "Zn44–O264": 2.11, "Zn46–O136": 2.27, "Zn56–O241": 2.18, "Zn57–O232": 1.87, "O78–In271": 2.03, "O97–Al187": 1.96, "O130–In271": 2.16, "Al147–O233": 1.83, "Al150–O236": 2.06, "Al168–O250": 2.23, "O206–In271": 2.14, "O218–In271": 2.1, "O253–In271": 2.22}, "broken_bonds_angstrom": {"Ga18–O78": 3.38, "In23–O227": 3.03, "In23–O232": 3.16, "Ga30–O78": 3.04, "Ga30–O218": 4.15, "In31–O206": 2.86, "Zn44–O193": 2.95, "Zn44–O253": 3.73, "Zn46–O77": 2.53, "Zn57–O127": 2.56, "Zn57–O242": 3.11, "Al147–O259": 2.76, "Al187–O249": 2.5}}, {"eV_higher": 0.13, "net_spin_moment_mu_B": 0, "new_bonds_angstrom": {"Ga3–O103": 2.12, "Ga30–O127": 1.94, "Ga30–O237": 1.92, "Ga30–O242": 1.9, "Ga34–O135": 2.22, "Zn43–O129": 2.16, "Zn44–O264": 2.2, "Zn56–O241": 2.16, "Zn57–O232": 1.88, "Zn60–O218": 1.99, "Zn60–O261": 2.05, "O78–In271": 2.07, "O130–In271": 2.14, "O206–In271": 2.06, "O218–In271": 2.12, "O253–In271": 2.2}, "broken_bonds_angstrom": {"Ga30–O78": 3.7, "Ga30–O218": 4.22, "In31–O206": 3.19, "Zn43–O70": 3.22, "Zn44–O253": 3.56, "Zn46–O77": 2.46, "Zn57–O127": 2.78, "Zn57–O242": 3.14, "Zn60–O129": 3.83}}, {"eV_higher": 0.25, "net_spin_moment_mu_B": 0, "new_bonds_angstrom": {"Ga3–O103": 2.06, "Ga29–O104": 2.26, "In31–O75": 2.17, "In31–O85": 2.28, "In31–O216": 2.14, "In31–O266": 2.15, "Ga34–O135": 2.09, "O70–In271": 2.11, "O106–In271": 2.31, "O112–In271": 2.42, "O117–In271": 2.17, "O130–In271": 2.04, "O206–In271": 2.31}, "broken_bonds_angstrom": {"Ga24–O132": 3.0, "In31–O70": 3.72, "In31–O106": 3.57, "In31–O117": 5.43, "In31–O130": 4.95, "In31–O206": 4.0, "Ga32–O135": 2.62, "In38–O266": 2.85}}, {"eV_higher": 0.68, "net_spin_moment_mu_B": 0, "new_bonds_angstrom": {"Ga7–O117": 1.99, "Ga39–O72": 2.05, "In40–O248": 2.07, "In40–O258": 2.13, "Zn41–O81": 2.27, "Zn41–O266": 2.01, "Zn44–O264": 2.13, "Zn56–O241": 2.17, "O90–In271": 2.06, "O97–Al187": 2.0, "O105–In271": 2.14, "O112–In271": 2.09, "O130–In271": 2.02, "Al147–O233": 2.26, "Al150–O236": 2.07, "O206–In271": 2.46}, "broken_bonds_angstrom": {"Ga6–O258": 2.88, "Ga25–O117": 3.09, "In31–O112": 3.66, "In31–O206": 3.08, "In38–O266": 2.65, "In40–O105": 4.41, "In40–O130": 4.71, "Zn41–O248": 3.34, "Zn41–O258": 2.94, "Zn44–O253": 3.19, "Zn56–O90": 2.39, "O106–Al179": 3.15, "Al187–O249": 2.39}}, {"eV_higher": 1.08, "net_spin_moment_mu_B": 0, "new_bonds_angstrom": {"Ga3–O103": 2.21, "Ga8–O225": 2.12, "Ga8–O229": 1.88, "Ga25–O264": 1.96, "Ga34–O135": 2.14, "Zn44–O129": 2.17, "Zn60–O95": 2.02, "Zn60–O126": 2.05, "Zn60–O263": 2.13, "O83–In271": 2.16, "O97–Al187": 2.0, "O117–In271": 2.32, "O130–In271": 2.27, "Al188–O229": 2.17, "O204–In271": 2.13, "O218–In271": 2.34, "O253–In271": 2.07}, "broken_bonds_angstrom": {"Ga8–O253": 4.42, "Ga25–O229": 3.56, "Zn44–O83": 3.56, "Zn53–O253": 3.38, "Zn60–O129": 2.91, "Zn60–O140": 2.54, "Al187–O249": 2.43}}]}}], "charges_tried_and_not_held": {"HSE06": {"+2": "an electron lay in the stack's own empty states, wholly or in part"}, "r²SCAN": {"+2": "an electron lay in the stack's own empty states, wholly or in part", "0": "an electron lay in the stack's own empty states, wholly or in part"}}, "agreement_of_the_functionals": {"formation_energies_of_one_sign": "1 of 1"}, "run_times": ["r²SCAN relaxation in our DFT code, 12 runs (270 to 271 atoms): 85 to 704 s each on 16 vCPUs (AMD EPYC, AMD EPYC 9755, Intel Xeon, Intel Xeon 6975P-C).", "search of the defect's forms with the learned potential PET-MAD, 2 runs (271 atoms): 535 to 664 s each on 16 vCPUs (AMD EPYC).", "r²SCAN single point with a search for lower states in our DFT code, 2 runs (270 to 271 atoms): 137 to 165 s each on 16 vCPUs (AMD EPYC).", "r²SCAN rough single points on the proposed forms in our DFT code, 8 runs (271 atoms): 82 to 350 s each on 16 vCPUs (AMD EPYC, Intel Xeon).", "relaxations with a learned potential, and not DFT, 2 runs (271 atoms): 9 to 16 s each on one shared H100.", "HSE06 relaxation in our DFT code, 2 runs (270 to 540 atoms): 25 to 29 s each on one H200.", "HSE06 single point with a search for lower states in our DFT code (270 atoms): 588 s on 32 vCPUs (AMD EPYC).", "HSE06 relaxation in our DFT code (271 atoms): 514 s on 16 vCPUs (AMD EPYC).", "HSE06 relaxation in our DFT code (271 atoms): 703 s on 32 vCPUs (AMD EPYC).", "HSE06 single point with a search for lower states in our DFT code (271 atoms): 38 s on one H100.", "HISS single point with a search for lower states in our DFT code (271 atoms): 58 s on one H100.", "HISS single point with a search for lower states in our DFT code (270 atoms): 559 s on 32 vCPUs (AMD EPYC).", "TASK single point with a search for lower states in our DFT code (271 atoms): 13 s on one H100.", "TASK single point with a search for lower states in our DFT code (270 atoms): 145 s on 16 vCPUs (AMD EPYC).", "r²SCAN relaxation in our DFT code (270 atoms): 17 s on one H100.", "HSE06 relaxation in our DFT code (541 atoms): 52 s on one H100."]}